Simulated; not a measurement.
{"material": "TiRu on Si(001)", "family": "metallic compounds on silicon and germanium", "design": {"semiconductor": "Si", "face": "(001)", "contact": "TiRu"}, "name": "TiRu on Si(001)", "semiconductor": "Si", "semiconductor_face": "(001)", "contact": "TiRu", "contact_structure": "relaxed from COD 1537946", "contact_space_group": "Pm-3m", "spin": "none, so any magnetic order is left out", "terminating_element": null, "segregated_element": null, "method": "Periodic cells of alternating semiconductor and contact, each with two interfaces and its own orientation of the contact, which takes the strain. The learned potential PET-MAD chose each cell's endings and arrangement. Our DFT code then relaxed all but the semiconductor's middle in r²SCAN (PAW, 480 eV). A barrier joins r²SCAN's Fermi level to the bulk's HSE06 band edges through the electrostatic potential in that middle, with spin–orbit coupling in the valence edge. It and the interface energy are means of the cell's two interfaces. The interface energy is against the bulk semiconductor and the strained contact, whose strain energy is the learned potential's, at the chemical potentials given, which are in the middle of any range that is left free, and against the pure element for any added atoms. That with no reservoir has each cell at the potentials that favour it least, of those that the two crystals allow. A relaxation has settled once its forces are under 0.12 eV/Å and the next step promises under 0.03 eV, or once they are under 0.35 eV/Å and two steps have gained under 0.03 eV.", "check_against_measurements": {"summary": "This method failed its comparison with measurements on such contacts. Against published barriers of 12 compound contacts on Si and Ge, half of them sputtered nitrides and most with one reading, it was 0.30 eV off (root mean square). The difference between two contacts was 0.36 eV off, which is worse than the 0.26 eV of predicting none, and had the right sign in only 7 of 18 pairs that differ by 0.2 eV or more. Three of the nitrides, including the worst miss, had an amorphous layer at the interface, which the calculation lacks, but it fails without them too. SiGe and interface energies are unchecked. So these values are this method's, and aren't known to be a real contact's.", "properties": {}}, "notes": ["every interface is clean and at 0 K; the search lets the outer 3 to 4 Å of each crystal mix, which for a reactive metal can take up most or all of the contact, as that may be only 11 Å thick", "the search is short and can miss the lowest arrangement, and the barriers have no image lowering or band bending", "the k-mesh is shifted to leave out the zone's centre, so states at a band's very edge aren't sampled; a negative barrier means that the Fermi level lies in the band, and its size is rough", "VASP supplied the band edges' small steps from the k-mesh to the true extrema, and the spin–orbit shift"], "caution": "Some of these results are doubtful; see the notes after them.", "electron_barrier_eV": 0.46, "hole_barrier_eV": 0.66, "hse06_band_gap_eV": 1.12, "interface_energy_J_per_m2": 0.98, "interface_energy_with_no_reservoir_J_per_m2": 1.9, "values_are": "means over the cells", "cells_without_a_result": 0, "barrier_standard_error_eV": 0.21, "barrier_standard_error_is": "from the difference between a cell's two interfaces", "chemical_potentials_against_the_elements_eV": {"Si": 0.0, "Ti": -0.85, "Ru": -0.85}, "cells": [{"contact_face": "(100)", "contact_strains_percent": [-0.8, -0.8], "area_angstrom2": 74.0, "formula": "Ru43Si79Ti33", "electron_barrier_eV": 0.46, "hole_barrier_eV": 0.66, "interface_energy_J_per_m2": 0.98, "rough_electron_barriers_at_the_semiconductors_upper_and_lower_faces_from_the_field_in_its_middle_eV": [0.67, 0.26], "depth_of_the_deepest_atom_whose_bonding_differs_from_the_bulks_angstrom": 5.6, "k_mesh": [4, 4, 1], "largest_force_eV_per_angstrom": 0.073, "relaxation_settled": true, "thickest_mixed_layer_angstrom": 1.9, "contact_atoms": 76, "contact_atoms_over_3.6_angstrom_from_the_semiconductors": 42, "structure_from_the_learned_potential": {"lattice_angstrom": [[3.846, 7.693, 0.0], [-7.693, 3.846, 0.0], [2.001, -5.058, 34.587]], "species": ["Ru", "Ru", "Ru", "Ru", "Ru", "Ru", "Ru", "Ru", "Ti", "Ti", "Ti", "Ti", "Ti", "Ti", "Ti", "Ti", "Ru", "Ru", "Ru", "Ru", "Ru", "Ru", "Ru", "Ru", "Si", "Si", "Si", "Si", "Si", "Si", "Si", "Si", "Si", "Ru", "Si", "Ti", "Si", "Si", "Si", "Si", "Si", "Si", "Si", "Si", "Si", "Si", "Si", "Si", "Si", "Si", "Si", "Si", "Si", "Si", "Si", "Si", "Si", "Si", "Si", "Si", "Si", "Si", "Si", "Si", "Si", "Si", "Si", "Si", "Si", "Si", "Si", "Si", "Si", "Si", "Si", "Si", "Si", "Si", "Si", "Si", "Si", "Si", "Si", "Si", "Si", "Si", "Si", "Si", "Si", "Si", "Si", "Si", "Si", "Si", "Si", "Si", "Si", "Ru", "Ru", "Si", "Si", "Si", "Si", "Si", "Si", "Si", "Si", "Ru", "Ru", "Ru", "Ru", "Ru", "Ru", "Ru", "Ru", "Ti", "Ti", "Ti", "Ti", "Ti", "Ti", "Ti", "Ti", "Ru", "Ru", "Ru", "Ru", "Ru", "Ru", "Ru", "Ru", "Ti", "Ti", "Ti", "Ti", "Ti", "Ti", "Ti", "Ti", "Ru", "Ru", "Ru", "Ru", "Ru", "Ru", "Ru", "Ru", "Ti", "Ti", "Ti", "Ti", "Ti", "Ti", "Ti", "Ti"], "cartesian_positions_angstrom": [[-1.136, 0.627, -14.317], [-5.94, 5.437, -14.308], [0.79, 4.47, -14.304], [-4.019, 9.282, -14.298], [-0.178, 7.354, -14.294], [-2.088, 3.504, -14.291], [-1.138, 10.238, -14.287], [-3.057, 6.392, -14.288], [-2.103, 8.313, -12.794], [-6.913, 3.535, -12.798], [-3.063, 1.59, -12.795], [-1.136, 5.412, -12.794], [-4.988, 7.366, -12.797], [-4.023, 4.452, -12.77], [1.736, 6.403, -12.778], [-0.151, 2.537, -12.746], [2.662, 8.306, -11.264], [-5.884, 5.419, -11.19], [0.835, 4.513, -11.216], [-2.055, 3.465, -11.185], [-0.218, 7.352, -11.148], [-4.017, 9.324, -11.185], [-3.064, 6.353, -11.172], [-1.206, 10.229, -11.115], [0.696, 9.26, -9.983], [-7.015, 3.593, -9.977], [-1.111, 5.417, -9.946], [-4.984, 7.513, -9.965], [-3.903, 4.39, -9.957], [-2.244, 8.148, -9.904], [1.754, 6.402, -9.835], [-6.335, 5.705, -8.805], [-1.102, 1.519, -8.886], [-0.227, 3.674, -8.627], [-1.145, 9.829, -8.567], [-3.863, 6.116, -8.148], [1.929, 4.082, -7.584], [-1.882, 7.678, -7.513], [1.994, 7.382, -7.568], [-5.741, 3.953, -7.338], [-2.102, 4.435, -7.574], [0.068, 7.657, -6.187], [-3.784, 3.87, -6.058], [-3.863, 7.748, -6.136], [-7.716, 3.796, -6.1], [-0.048, 3.862, -6.166], [0.0, 9.616, -4.76], [-3.846, 5.77, -4.76], [-3.846, 9.616, -4.76], [0.0, 1.923, -4.76], [0.0, 5.77, -4.76], [1.923, 5.77, -3.4], [-1.923, 1.923, -3.4], [-1.923, 5.77, -3.4], [-1.923, 9.616, -3.4], [-5.77, 5.77, -3.4], [1.923, 7.693, -2.04], [-1.923, 3.846, -2.04], [-1.923, 7.693, -2.04], [-5.77, 3.846, -2.04], [-5.77, 7.693, -2.04], [-3.846, 7.693, -0.68], [-7.693, 3.846, -0.68], [0.0, 3.846, -0.68], [0.0, 7.693, -0.68], [-3.846, 3.846, -0.68], [-3.846, 9.616, 0.68], [0.0, 1.923, 0.68], [0.0, 5.77, 0.68], [0.0, 9.616, 0.68], [-3.846, 5.77, 0.68], [-1.923, 5.77, 2.04], [-1.923, 9.616, 2.04], [-5.77, 5.77, 2.04], [1.923, 5.77, 2.04], [-1.923, 1.923, 2.04], [-1.923, 7.693, 3.4], [-5.77, 3.846, 3.4], [-5.77, 7.693, 3.4], [1.923, 7.693, 3.4], [-1.923, 3.846, 3.4], [0.0, 3.846, 4.76], [0.0, 7.693, 4.76], [-3.846, 3.846, 4.76], [-3.846, 7.693, 4.76], [-3.846, 11.539, 4.76], [1.916, 4.693, 7.266], [0.048, 5.758, 6.098], [-0.153, 9.588, 6.067], [-4.006, 5.822, 6.315], [-3.957, 9.569, 6.036], [-0.062, 2.273, 6.474], [-6.603, 4.11, 7.161], [-1.975, 8.75, 7.29], [-1.865, 6.342, 7.321], [-2.199, 2.127, 7.452], [1.24, 6.17, 9.01], [-5.852, 6.203, 8.074], [-3.832, 10.045, 8.333], [2.368, 8.114, 8.812], [-4.056, 5.271, 9.65], [-6.769, 4.222, 9.701], [0.018, 3.201, 9.688], [-2.956, 2.422, 9.691], [-4.864, 8.033, 9.663], [-1.257, 6.151, 9.626], [-2.038, 9.074, 9.716], [0.83, 5.134, 11.04], [-0.113, 8.076, 10.909], [-2.015, 4.251, 10.944], [-4.863, 3.279, 10.983], [-5.86, 6.142, 11.017], [-1.034, 1.367, 10.988], [-2.994, 7.105, 11.032], [-3.932, 9.968, 11.092], [1.817, 7.109, 12.508], [-0.124, 3.263, 12.585], [-1.05, 6.164, 12.548], [-2.986, 2.28, 12.549], [-4.911, 8.084, 12.582], [-3.92, 5.176, 12.579], [-6.831, 4.204, 12.578], [-2.001, 9.025, 12.548], [-2.019, 4.221, 14.089], [-0.085, 8.063, 14.081], [-5.866, 6.143, 14.103], [-4.899, 3.259, 14.096], [-1.059, 1.338, 14.091], [-2.978, 7.104, 14.106], [0.86, 5.183, 14.103], [-3.948, 9.994, 14.124], [-6.829, 4.22, 15.652], [-2.021, 9.03, 15.645], [-2.981, 2.297, 15.643], [1.828, 7.106, 15.638], [-4.904, 8.07, 15.654], [-3.944, 5.184, 15.653], [-1.058, 6.146, 15.645], [-0.095, 3.26, 15.652], [-5.865, 6.144, 17.193], [-4.903, 3.259, 17.191], [-2.019, 4.221, 17.189], [-1.058, 1.336, 17.193], [-3.942, 9.991, 17.198], [-2.98, 7.105, 17.19], [-0.095, 8.067, 17.187], [0.866, 5.183, 17.194], [-6.826, 4.22, 18.723], [-2.019, 9.029, 18.729], [-2.981, 2.299, 18.719], [1.828, 7.107, 18.725], [-4.903, 8.067, 18.722], [-3.943, 5.185, 18.724], [-1.059, 6.146, 18.717], [-0.097, 3.259, 18.721]]}, "structure_relaxed_in_r2scan": {"lattice_angstrom": [[3.846, 7.693, 0.0], [-7.693, 3.846, 0.0], [1.965, -4.989, 34.553]], "species": ["Ru", "Ru", "Ru", "Ru", "Ru", "Ru", "Ru", "Ru", "Ti", "Ti", "Ti", "Ti", "Ti", "Ti", "Ti", "Ti", "Ru", "Ru", "Ru", "Ru", "Ru", "Ru", "Ru", "Ru", "Si", "Si", "Si", "Si", "Si", "Si", "Si", "Si", "Si", "Ru", "Si", "Ti", "Si", "Si", "Si", "Si", "Si", "Si", "Si", "Si", "Si", "Si", "Si", "Si", "Si", "Si", "Si", "Si", "Si", "Si", "Si", "Si", "Si", "Si", "Si", "Si", "Si", "Si", "Si", "Si", "Si", "Si", "Si", "Si", "Si", "Si", "Si", "Si", "Si", "Si", "Si", "Si", "Si", "Si", "Si", "Si", "Si", "Si", "Si", "Si", "Si", "Si", "Si", "Si", "Si", "Si", "Si", "Si", "Si", "Si", "Si", "Si", "Si", "Ru", "Ru", "Si", "Si", "Si", "Si", "Si", "Si", "Si", "Si", "Ru", "Ru", "Ru", "Ru", "Ru", "Ru", "Ru", "Ru", "Ti", "Ti", "Ti", "Ti", "Ti", "Ti", "Ti", "Ti", "Ru", "Ru", "Ru", "Ru", "Ru", "Ru", "Ru", "Ru", "Ti", "Ti", "Ti", "Ti", "Ti", "Ti", "Ti", "Ti", "Ru", "Ru", "Ru", "Ru", "Ru", "Ru", "Ru", "Ru", "Ti", "Ti", "Ti", "Ti", "Ti", "Ti", "Ti", "Ti"], "cartesian_positions_angstrom": [[-1.118, 0.585, -14.311], [-5.917, 5.393, -14.302], [0.811, 4.427, -14.298], [-4.001, 9.237, -14.3], [-0.161, 7.31, -14.291], [-2.078, 3.461, -14.292], [-1.119, 10.196, -14.291], [-3.038, 6.346, -14.29], [-2.091, 8.267, -12.815], [-6.894, 3.482, -12.827], [-3.045, 1.546, -12.824], [-1.117, 5.364, -12.809], [-4.959, 7.323, -12.807], [-4.0, 4.41, -12.788], [1.761, 6.356, -12.788], [-0.124, 2.498, -12.783], [2.688, 8.275, -11.255], [-5.874, 5.391, -11.192], [0.847, 4.456, -11.203], [-2.016, 3.422, -11.165], [-0.196, 7.295, -11.117], [-3.989, 9.268, -11.134], [-3.048, 6.317, -11.137], [-1.19, 10.169, -11.103], [0.703, 9.188, -9.991], [-6.994, 3.552, -10.006], [-1.092, 5.384, -9.964], [-4.968, 7.466, -9.93], [-3.896, 4.339, -9.973], [-2.214, 8.081, -9.851], [1.768, 6.372, -9.85], [-6.38, 5.64, -8.815], [-1.136, 1.559, -8.9], [-0.196, 3.681, -8.636], [-1.11, 9.847, -8.579], [-3.904, 5.972, -8.088], [1.955, 3.949, -7.585], [-1.912, 7.632, -7.489], [1.967, 7.408, -7.598], [-5.761, 3.924, -7.336], [-1.964, 4.513, -7.449], [0.056, 7.667, -6.195], [-3.764, 3.884, -6.068], [-3.848, 7.739, -6.104], [-7.736, 3.791, -6.104], [-0.038, 3.866, -6.137], [0.0, 9.616, -4.76], [-3.846, 5.77, -4.76], [-3.846, 9.616, -4.76], [0.0, 1.923, -4.76], [0.0, 5.77, -4.76], [1.923, 5.77, -3.4], [-1.923, 1.923, -3.4], [-1.923, 5.77, -3.4], [-1.923, 9.616, -3.4], [-5.77, 5.77, -3.4], [1.923, 7.693, -2.04], [-1.923, 3.846, -2.04], [-1.923, 7.693, -2.04], [-5.77, 3.846, -2.04], [-5.77, 7.693, -2.04], [-3.846, 7.693, -0.68], [-7.693, 3.846, -0.68], [0.0, 3.846, -0.68], [0.0, 7.693, -0.68], [-3.846, 3.846, -0.68], [-3.846, 9.616, 0.68], [0.0, 1.923, 0.68], [0.0, 5.77, 0.68], [0.0, 9.616, 0.68], [-3.846, 5.77, 0.68], [-1.923, 5.77, 2.04], [-1.923, 9.616, 2.04], [-5.77, 5.77, 2.04], [1.923, 5.77, 2.04], [-1.923, 1.923, 2.04], [-1.923, 7.693, 3.4], [-5.77, 3.846, 3.4], [-5.77, 7.693, 3.4], [1.923, 7.693, 3.4], [-1.923, 3.846, 3.4], [0.0, 3.846, 4.76], [0.0, 7.693, 4.76], [-3.846, 3.846, 4.76], [-3.846, 7.693, 4.76], [-3.846, 11.539, 4.76], [1.967, 4.801, 7.26], [0.074, 5.78, 6.081], [-0.192, 9.598, 6.025], [-3.985, 5.83, 6.326], [-3.936, 9.577, 5.991], [-0.153, 2.756, 6.845], [-6.968, 4.407, 7.045], [-1.962, 8.786, 7.315], [-1.834, 6.386, 7.3], [-2.338, 2.259, 7.499], [1.31, 6.296, 9.029], [-5.811, 6.329, 8.129], [-3.829, 10.147, 8.284], [2.431, 8.239, 8.709], [-4.052, 5.281, 9.641], [-6.685, 4.264, 9.648], [-0.023, 3.283, 9.701], [-3.064, 2.439, 9.718], [-4.777, 8.06, 9.611], [-1.272, 6.21, 9.606], [-2.036, 9.112, 9.682], [0.798, 5.197, 10.981], [-0.142, 8.112, 10.893], [-2.07, 4.303, 10.886], [-4.915, 3.316, 10.993], [-5.87, 6.184, 11.01], [-1.044, 1.399, 10.914], [-3.009, 7.155, 11.008], [-3.962, 10.026, 11.064], [1.803, 7.151, 12.515], [-0.134, 3.294, 12.573], [-1.076, 6.191, 12.565], [-2.992, 2.322, 12.566], [-4.942, 8.127, 12.569], [-3.956, 5.225, 12.591], [-6.86, 4.254, 12.577], [-2.039, 9.068, 12.553], [-2.04, 4.254, 14.073], [-0.11, 8.1, 14.065], [-5.89, 6.18, 14.081], [-4.922, 3.292, 14.082], [-1.08, 1.371, 14.071], [-3.001, 7.144, 14.087], [0.838, 5.22, 14.078], [-3.971, 10.029, 14.091], [-6.845, 4.25, 15.641], [-2.037, 9.06, 15.634], [-3.0, 2.331, 15.64], [1.805, 7.138, 15.626], [-4.925, 8.1, 15.639], [-3.962, 5.215, 15.644], [-1.078, 6.176, 15.637], [-0.116, 3.291, 15.64], [-5.885, 6.173, 17.166], [-4.922, 3.287, 17.167], [-2.037, 4.249, 17.163], [-1.076, 1.363, 17.166], [-3.96, 10.02, 17.169], [-2.998, 7.135, 17.163], [-0.114, 8.095, 17.163], [0.848, 5.212, 17.166], [-6.844, 4.246, 18.695], [-2.035, 9.056, 18.697], [-2.996, 2.326, 18.692], [1.811, 7.131, 18.693], [-4.921, 8.093, 18.691], [-3.96, 5.21, 18.696], [-1.078, 6.17, 18.687], [-0.112, 3.283, 18.69]]}}], "notes_on_the_results": {"notes": ["in its cell the two crystals have mixed, so the interface isn't abrupt: the barrier there is that of the mixed layer found, and not of the contact's own crystal and face, and the interface energy includes the heat of that reaction, as far as this thin cell and short search let it go", "the search could add or remove atoms at the chemical potentials given, as if from a reservoir, and the interface energy includes what that gained; had the two crystals been their only source, with pure elements left over, the same cells would give 1.90 J/m², or less if those elements reacted in turn"]}, "run_times": ["structure search with the learned potential PET-MAD, 4 runs (155 to 178 atoms): 632 to 972 s each on 16 vCPUs (AMD EPYC).", "r²SCAN relaxation in our DFT code (155 atoms): 215 s on 16 vCPUs (Intel Xeon).", "r²SCAN single point in our DFT code (155 atoms): 1,376 s on 16 vCPUs (Intel Xeon)."]}